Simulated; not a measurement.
{"title": "Diffusion of Sn through TiB₂, by Ti vacancies", "series": ["Guests in TiB₂, on the Ti site", "Sn in conducting borides, oxides and phosphides, on a metal's site"], "method": "Plane-wave PAW DFT in our DFT code, in a neutral periodic cell of the ideal crystal, of fixed size, at 0 K, with no zero-point energy or spin–orbit coupling. The learned potential PET-OMat-S 1.0 proposed starting structures, and gives none of the values. r²SCAN relaxed them with quicker settings: a 2×2×2 k-mesh, a smearing of 0.2 eV, coarser grids, larger cores for a host's late metals, and plane waves that fade out around 390 eV. r²SCAN's energies are single points at those structures, on a 6×6×5 mesh (interpolated from a coarser one) with that cutoff at 390 eV and a search for lower electronic and magnetic states, and are extrapolated from a smearing of 0.1 eV to none. PBEsol, RPBE and optB86b-vdW gave single points on the coarse mesh, with spin only where r²SCAN has moments and with those structures stretched to each one's own lattice, and take r²SCAN's correction for the mesh.", "search": "The potential found 16 forms and tried 104 paths between them. r²SCAN then made 25 relaxations, screened the saddles that could matter by single points, and made 12 climbing-image elastic bands, from bent starts. No saddle's vibrations were calculated. The search allows one vacancy, within 5.5 Å of the guest, and at most one host atom on a wrong site, so it leaves out clusters of vacancies. This is diffusion through the perfect lattice, while in a real film grain boundaries are often much faster.", "definitions": "The migration barrier is the highest saddle of the lowest path found on which the guest can travel without end, over the defect's lowest form. The pair has to travel as a whole, so the vacancy must also get round the guest, or leave it and come back. A binding energy is positive where the two attract. The activation energies are the highest saddle over the lone guest on its site, with and without the cost of making the vacancy, and hold at low temperature while few guests are paired. But where a vacancy costs less than the binding energy, most guests on these sites are paired in equilibrium, so the one with equilibrium vacancies counts from the pair, and equals the migration barrier. Clusters aren't allowed for. A guest that prefers another sort of site has to pay that difference too. A removed host atom goes to a reservoir at either of two limits. Each is where the host meets that pure element (hexagonal close-packed Ti; α-rhombohedral B) or, if that comes first, where the other element's vacancies cost nothing. Each method has its own limits, which are named as in r²SCAN. These are outer bounds, which ignore antisites, the host's other compounds and any that the guest would form. A relaxation volume is by how much the defect would swell the crystal at a fixed shape (which the bulk modulus also assumes), and directions are on the conventional cell's three axes.", "known_errors": "Against measurements, the main method's activation energies with equilibrium vacancies, taken at a pure element's chemical potential or midway between the two and not at these records' narrower limits, were 51% off on average (2.25 eV, and at worst 101% too high, for Mo in MoSi₂) for 10 cases in TiC, ZrC, NbC, NiAl, MoSi₂, TiSi₂, CoSi₂ and TiN, and 9 were too high. That misses our mark for the values. The other functionals erred alike. The cell's size and the search's limits explain a part. The rest, which wasn't tested, is probably that real samples are off stoichiometry, and diffuse by clusters of defects or along boundaries. So diffusion in a real film may be many decades faster. The barrier wasn't checked apart from the other terms. In tests, a final mesh 1.6 times as dense moved 9 barriers by 0.01 eV on average (0.4% of their size, and 0.03 eV at most), and 21 vacancies' formation energies by 0.03 eV on average (1.4% of their size, and 0.13 eV at most). Cells of twice the size moved 14 barriers by 0.09 eV on average (3.0% of their size, and 0.39 eV at most), and 12 vacancies' formation energies by 0.07 eV on average (2.3% of their size, and 0.29 eV at most). VASP in our DFT code's place moved 7 barriers by 0.01 eV on average (0.3% of their size, and 0.02 eV at most), and 4 vacancies' formation energies by 0.01 eV on average (0.3% of their size, and 0.02 eV at most). The search can miss a lower path or form. Of 53 routes that a test searched again, twice as hard and with other potentials, 4 ended with a saddle or a resting form over 0.1 eV lower, and 2 with one that much higher, by up to 23% of the barrier. Binding energies are less sure in proportion. The denser mesh moved 7 of them by 0.03 eV on average (9% of their size, and 0.06 eV at most), and the larger cells moved 10 by 0.04 eV (10%, and 0.14 eV at most).", "doubts": ["Some of these results are doubtful; see the notes after them."], "host": {"name": "TiB₂", "structure": "AlB₂ type", "space_group": "P6/mmm (191)", "r²SCAN lattice constants, Å": [3.025, 3.025, 3.222], "r²SCAN bulk modulus, GPa": 263, "supercell": "192 sites, at least 12.1 Å from their images", "formation energy, eV per atom": {"r²SCAN": -1.12, "PBEsol": -1.13, "RPBE": -1.04, "optB86b-vdW": -1.1}, "r²SCAN mean Bader charges, e": {"Ti": 1.54, "B": -0.77}, "r²SCAN chemical potentials, in eV from the pure elements'": {"Ti-rich": {"Ti": 0.0, "B": -1.68}, "B-rich": {"Ti": -3.36, "B": 0.0}}}, "values": {"migration barrier, eV": {"r²SCAN": 5.77, "PBEsol": 5.9, "RPBE": 5.48, "optB86b-vdW": 5.65}, "vacancy's formation energy, eV": {"against pure Ti": {"r²SCAN": 5.19, "PBEsol": 5.6, "RPBE": 4.92, "optB86b-vdW": 5.27}, "Ti-rich": {"r²SCAN": 5.19, "PBEsol": 5.6, "RPBE": 4.92, "optB86b-vdW": 5.27}, "B-rich": {"r²SCAN": 1.82, "PBEsol": 2.21, "RPBE": 1.81, "optB86b-vdW": 1.98}}, "activation energy with equilibrium vacancies, eV": {"Ti-rich": {"r²SCAN": 10.38, "PBEsol": 10.94, "RPBE": 9.84, "optB86b-vdW": 10.36}, "B-rich": {"r²SCAN": 7.02, "PBEsol": 7.55, "RPBE": 6.73, "optB86b-vdW": 7.07}}, "binding energy of the lowest pair, eV": {"r²SCAN": 0.57, "PBEsol": 0.56, "RPBE": 0.56, "optB86b-vdW": 0.56}, "activation energy at a fixed concentration of vacancies, eV": {"r²SCAN": 5.19, "PBEsol": 5.34, "RPBE": 4.92, "optB86b-vdW": 5.09}, "r²SCAN binding energy of a pair 5.24 Å apart, partly with the quicker settings, eV": 0.1, "the path's highest hop that moves the guest": {"in which": "the guest moves 2.65 Å", "its top over the lowest pair, eV": {"r²SCAN": 1.15, "PBEsol": 1.24, "RPBE": 1.13, "optB86b-vdW": 1.12}}, "directions": "That barrier is for travel within the (0 0 1) plane or any equivalent. A vacancy that goes further than 5.5 Å from the guest wasn't tried, and might open more directions at that barrier.", "migration barrier in all three dimensions (an upper bound), eV": {"r²SCAN": 8.96, "PBEsol": 9.02, "RPBE": 8.51, "optB86b-vdW": 8.81}, "agreement": "r²SCAN, PBEsol, RPBE and optB86b-vdW put the migration barrier from 5.48 to 5.90 eV, a spread of 7% of r²SCAN's value."}, "rates": {"about": "Each is log₁₀ of a rate in s⁻¹, as ν exp(−E/kT) with that functional's energy. ν is 8 THz, the frequency in a sine-shaped well of the limiting hop's r²SCAN height, length and mass. That leaves out the entropy and the number of equivalent hops, which can add two or more decades, and an error of 0.1 eV is 0.75 decades at 400 °C.", "one pair's passages over the highest saddle": {"100 °C": {"r²SCAN": -65.0, "PBEsol": -66.8, "RPBE": -61.1, "optB86b-vdW": -63.4}, "400 °C": {"r²SCAN": -30.3, "PBEsol": -31.3, "RPBE": -28.1, "optB86b-vdW": -29.4}, "800 °C": {"r²SCAN": -14.2, "PBEsol": -14.8, "RPBE": -12.8, "optB86b-vdW": -13.6}}}, "the lowest form, in r²SCAN": {"form": "The guest is on a site of Ti, 0.19 Å from its centre. Empty site: Ti (2.8 Å from the guest).", "guest's nearest atoms' distances, Å": {"B": [2.35, 2.35, 2.35, 2.35, 2.46, 2.46, 2.46, 2.46, 2.54, 2.54, 2.55, 2.55], "Ti": [2.92, 2.93]}, "guest's Bader charge, e": 1.4, "guest's Bader volume, Å³": 12.4, "guest's moment, μB": 0.0, "relaxation volume, Å³": 4.5, "atoms around the guest (x y z from it, Å)": "B 1.35 -0.88 1.71; B 1.35 -0.88 -1.71; B 1.35 0.89 1.71; B 1.35 0.89 -1.71; B -0.18 -1.76 1.70; B -0.18 -1.76 -1.70; B -0.18 1.77 1.70; B -0.18 1.77 -1.70; B -1.70 -0.88 1.68; B -1.70 -0.88 -1.68; B -1.70 0.88 1.68; B -1.70 0.88 -1.68; Ti 1.33 -2.60 0.00; Ti 1.33 2.61 0.00; Ti -1.69 -2.61 0.00; Ti -1.69 2.61 0.00; Ti -3.19 0.00 0.00; Ti -0.19 0.00 3.28; Ti -0.19 0.00 -3.29"}, "the highest saddle, in r²SCAN": {"on a hop in which": "an atom of Ti moves 3.0 Å", "that atom's nearest atoms' distances, Å": {"B": [2.08, 2.08, 2.16, 2.16, 2.69, 2.69, 2.69, 2.69], "Sn": [2.58]}, "guest's nearest atoms' distances, Å": {"B": [2.35, 2.35, 2.4, 2.4, 2.4, 2.4, 2.53, 2.53, 2.53, 2.53, 2.8, 2.8], "Ti": [2.58, 2.86, 2.86, 2.98, 2.98]}, "guest's Bader charge, e": 1.01, "guest's Bader volume, Å³": 13.0, "guest's moment, μB": 0.0, "relaxation volume, Å³": 11.2, "atoms around the guest (x y z from it, Å)": "B -1.36 0.79 1.74; B -1.36 0.79 -1.74; B 0.19 1.65 1.73; B -1.34 -0.99 1.73; B 0.19 1.65 -1.73; B -1.34 -0.99 -1.73; B 1.72 0.72 1.71; B 0.24 -1.85 1.71; B 1.72 0.72 -1.71; B 0.23 -1.85 -1.71; Ti 2.23 -1.29 0.00; B 1.71 -0.99 1.99; B 1.71 -0.99 -1.99; Ti -1.34 2.52 0.00; Ti -2.85 -0.10 0.00; Ti 1.70 2.45 0.00; Ti -1.28 -2.70 0.00; Ti 0.17 -0.10 3.33; Ti 0.17 -0.10 -3.33"}, "path": {"about": "Energies here are r²SCAN's with the quicker settings, over form A, which is the lowest with the final ones. These hops can be repeated without end, and each round advances the guest by 1.51 Å along [0 1 0] on average.", "forms": {"A": {"energy, eV": 0.0, "form": "The guest is on a site of Ti, 0.19 Å from its centre. Empty site: Ti (2.8 Å from the guest)."}}, "hops": [{"from": "A", "to": "A", "in which": "an atom of Ti moves 3.0 Å", "top, eV": 5.75}, {"from": "A", "to": "A", "in which": "the guest moves 2.65 Å", "top, eV": 1.16}]}, "notes_on_the_results": {"doubts": ["A host atom's hop limits the path, and atoms can take wrong sites well under its top. Cycles with two host atoms on wrong sites weren't tried, so the barrier is an upper bound."]}, "run_times": ["r²SCAN relaxation of the perfect supercell, in our DFT code (192 atoms): 76 s on 16 vCPUs (AMD EPYC).", "r²SCAN single points at the full cutoff, on the fine mesh with a search for lower electronic states, and on the coarse mesh, in our DFT code, 8 runs (191 to 192 atoms): 579 to 831 s each on 16 vCPUs (AMD EPYC, Intel Xeon).", "single points in PBEsol, RPBE, optB86b-vdW, in our DFT code, 4 runs (191 to 192 atoms): 163 to 1,409 s each on 8 vCPUs (AMD EPYC, AMD EPYC 9755).", "relaxations of a reference crystal or molecule in each functional, in our DFT code, 8 runs (2 to 36 atoms): 6 to 49 s each on 8 vCPUs (AMD EPYC).", "a search for forms and paths with the learned potential PET-OMat-S 1.0, which only proposes structures (191 atoms): 4,031 s on 8 vCPUs (AMD EPYC).", "a stretch of the search for the lowest path, which is many r²SCAN relaxations and elastic bands, in our DFT code, 4 runs (191 atoms): 2,547 to 3,652 s each on 16 vCPUs (AMD EPYC, Intel Xeon).", "a search for single sites' forms with the learned potential PET-OMat-S 1.0, which only proposes structures, 2 runs (191 to 192 atoms): 83 to 612 s each on 4 vCPUs (AMD EPYC, Intel Xeon).", "r²SCAN relaxations of one site, in our DFT code, 2 runs (191 to 192 atoms): 74 to 100 s each on 8 vCPUs (AMD EPYC)."]}